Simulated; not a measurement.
{"material": "amorphous B₄₉H₂₈C₂₃ at 1.775 g/cm³", "family": "covalent amorphous films", "design": {"base": "B", "second": "C", "second_percent": 23, "third": "H", "third_percent": 28, "fourth": null, "fourth_percent": 0, "packing": 77}, "nominal_atomic_percent": {"B": 49.0, "C": 23.0, "H": 28.0}, "method": "Learned potentials (NEPs) cooled 6 melts of about 124 atoms (starting temperature 2700 to 3200 K) at 6.4 to 110 K/ps, at the design's density. Of several coolings of each, the amorphous one of lowest energy was annealed by the learned potential PET-MAD. The amorphous ones were 6 from NEP89. r²SCAN+rVV10 then relaxed each glass's atoms at 0 K. Springs hindered gas molecules from forming while it was hot, and where there is Si they also hinder any O from bonding to C or H. The density is an input. So fast a quench leaves far more dangling bonds than a real film has, and the composition may really crystallise or unmix. VASP then calculated the cells in r²SCAN+rVV10 at one k-point, without spin. A cell counts as relaxed if no force is over 0.15 eV/Å. A learned potential proposes how the ions follow a strain or a field, and directions in which it slides are pinned. That can leave one cell's modulus a fifth too high. The moduli are Voigt's averages, an upper bound. Neighbours are counted within 0.4 Å of the sum of their covalent radii but not across four-membered rings, and their means are over the atoms other than hydrogen. The mean bond length averages each kind of bond's median, and leaves out bonds to hydrogen. The formation energy is from the elements' crystals and molecules, whose runs had their own cutoff and k-meshes, with no correction. The electrons' responses are plain r²SCAN's. The spectrum is of independent electrons on a finer mesh, with the empty bands raised by HSE06's shift. The index is at 633 nm, from ε∞ in a finite field, with that spectrum's dispersion. A defect's absorption can pull a cell's index below √ε∞.", "check_against_measurements": {"summary": "Against measurements on deposited films, at their measured densities, this method's mean error, and its root-mean-square error in a change, were: Young's modulus 15% high and 31% (9 cases, and 4 with no value); index 31% high and 76% (10 cases, and 7 with no value); dielectric constant κ 4% low and 23% (13 cases, and 1 with no value). Over amorphous materials of all sorts, they were 1% high and 2% for 50 bond lengths, and 1% high and 13% for 53 coordination numbers. The index did no better than predicting no change. No formation energy or thermal conductivity was compared.", "properties": {"Young's modulus": {"bar": "missed, with an error in a change of 31%, against a bar of 22% and 143% for predicting no change", "least_change_taken_as_resolved": "37%"}, "dielectric constant κ": {"bar": "missed, with an error in a change of 23%, against a bar of 15% and 40% for predicting no change", "least_change_taken_as_resolved": "27%"}, "mean bond length": {"bar": "missed, with an error in a change of 2.7% among films, against a bar of 2% and 22% for predicting no change", "least_change_taken_as_resolved": "4%"}, "mean coordination number": {"bar": "missed, with an error in a change of 13% (15% among films), against a bar of 10% and 69% for predicting no change", "least_change_taken_as_resolved": "17%"}}, "failed": {"refractive index": "an error in a change of 76%, against a bar of 3.5% and 18% for predicting no change"}}, "caution": "Some of these results are doubtful; see the notes after them.", "density_g_per_cm3": {"mean": 1.775, "standard_error": 0.0, "cells": 6}, "youngs_modulus_gpa": {"mean": 144.168, "standard_error": 7.762, "cells": 4}, "refractive_index": {"mean": 2.712, "standard_error": 0.196, "cells": 2}, "mean_coordination": {"mean": 4.828, "standard_error": 0.017, "cells": 6}, "mean_bond_length_angstrom": {"mean": 1.704, "standard_error": 0.004, "cells": 6}, "formation_energy_ev_per_atom": {"mean": 0.134, "standard_error": 0.015, "cells": 6}, "pressure_gpa": {"mean": 0.573, "standard_error": 0.501, "cells": 6}, "reuss_lower_bound_on_youngs_modulus_gpa": 133.54, "neighbours": {"B": {"B": {"number": 3.753, "median_distance_angstrom": 1.787}, "C": {"number": 1.236, "median_distance_angstrom": 1.597}, "H": {"number": 0.212, "median_distance_angstrom": 1.193}}, "C": {"B": {"number": 2.632, "median_distance_angstrom": 1.597}, "C": {"number": 0.596, "median_distance_angstrom": 1.519}, "H": {"number": 0.807, "median_distance_angstrom": 1.096}}, "H": {"B": {"number": 0.37, "median_distance_angstrom": 1.193}, "C": {"number": 0.663, "median_distance_angstrom": 1.096}}}, "notes_on_the_results": {"remarks": ["Cell 1 gave no elastic constants. The learned potential, which proposes the ions' moves, kept sliding into other minima.", "Cell 1 gave no response to a field. Its ε∞ was very uneven or far too large, as a level in the gap can make it, and is left out.", "Cell 3 gave no ions' response. The learned potential, which proposes the ions' moves, kept sliding into other minima.", "Cell 4 gave no response to a field. Its gap in r²SCAN is under 0.25 eV, which is too narrow for a finite field.", "Cell 5 gave no elastic constants. The learned potential, which proposes the ions' moves, kept sliding into other minima.", "The cells together hold free molecules, which a real film might lose: 2 CH4.", "HSE06's highest filled and lowest empty levels at Γ, which may be a defect's, lie 0.71, 1.75, 1.48, 0.39 eV apart in the cells. It puts the six levels on each side of the gap 0.64 eV further apart, on average, than r²SCAN does.", "The cells' own indices are 2.509, 2.901.", "These cells' mean spectrum absorbs at the index's wavelength (α is about 70,000 cm⁻¹), so that figure is the real part."]}, "run_times": ["melt and quenches on learned NEPs in LAMMPS, and an anneal on PET-MAD-S 1.6, 6 runs (122 to 125 atoms): 5,010 to 6,117 s each on 4 vCPUs (AMD EPYC, Intel Xeon).", "r²SCAN+rVV10 relaxation in VASP, 6 runs (122 to 125 atoms): 322 to 1,045 s each on 16 vCPUs (AMD EPYC, Intel Xeon).", "r²SCAN response to a field in VASP, 3 runs (122 to 125 atoms): 443 to 796 s each on 16 vCPUs (AMD EPYC).", "r²SCAN+rVV10 force constants in VASP, with no result, 2 runs: 301 to 605 s each on 16 vCPUs (AMD EPYC, Intel Xeon).", "r²SCAN+rVV10 elastic constants in VASP, with no result, 2 runs: 299 to 592 s each on 16 vCPUs (AMD EPYC).", "HSE06 levels in VASP, 4 runs (122 to 125 atoms): 62 to 99 s each on 16 vCPUs (AMD EPYC, Intel Xeon).", "r²SCAN optical spectrum in VASP, 4 runs (122 to 125 atoms): 214 to 327 s each on 16 vCPUs (AMD EPYC, Intel Xeon).", "r²SCAN+rVV10 force constants in VASP (122 atoms): 728 s on 16 vCPUs (AMD EPYC).", "r²SCAN+rVV10 elastic constants in VASP, 4 runs (122 to 125 atoms): 736 to 1,736 s each on 16 vCPUs (AMD EPYC, Intel Xeon).", "r²SCAN response to a field in VASP, with no result: 72 s on 16 vCPUs (AMD EPYC)."]}